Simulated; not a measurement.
{"formula": "PtIrO4", "space_group": "P2/m", "property": "Bader charges", "method": {"name": "r²SCAN, with Bader's analysis of the density", "program": "our DFT code", "known_error": "In our tests on over 100 crystals, our DFT code's and VASP's mean charges of an element differed by 0.01 e in the median, and by about 0.3 e at most, in perchlorates, where our DFT code's match a calculation with all the electrons."}, "notes": ["A Bader charge is not an oxidation state: in a salt it's usually smaller, and in an alloy it also counts how the atoms share the space.", "Our own script averages the atoms' charges, and gives any maximum of the density on a bond between two like atoms of a non-metal or metalloid to those atoms.", "Electrons between the atoms, as in an electride, count as an atom's unless the density has a maximum there.", "The values leave out spin–orbit coupling.", "The remaining notes are on the crystal's structure and ground state.", "Without a U, r²SCAN can turn an insulating oxide or halide with moments into a metal.", "The magnetic orders were compared without spin–orbit coupling, which is strong on Ir, and can change which is lowest.", "r²SCAN can give a metal moments that are too large, or that the real one lacks, and can choose the wrong order."], "structure": {"cell": {"a": 4.439, "b": 3.166, "c": 4.579, "beta": 90.16}, "sites": [["Pt", "1a", 0, 0, 0], ["Ir", "1h", 0.5, 0.5, 0.5], ["O", "2m", 0.2865, 0, 0.6658], ["O", "2n", 0.2254, 0.5, 0.1645]], "relaxed_in": "r²SCAN", "starting_structure": "a calculated one from the Open Quantum Materials Database"}, "values": {"mean_charges_e": {"Pt": 1.69, "Ir": 1.88, "O": -0.89}, "mean_basin_volumes_Å3": {"Pt": 12.4, "Ir": 12.1, "O": 10.0}}, "ground_state": {"method": "r²SCAN", "program": "our DFT code", "energy_above_hull_meV_per_atom": 24, "magnetic_order": "antiferromagnetic"}, "notes_on_the_results": {"notes": ["The remaining notes are on the crystal's structure and ground state.", "Spin–orbit coupling takes the ground state's density of states at the Fermi level from 0.25 to 0.17 per eV per atom."]}, "run_times": {"this_property": ["Our DFT code, r²SCAN single point with Bader charges (12 atoms, 702 k-points, spin-polarised): 23 s on 16 vCPUs (AMD EPYC)."]}}